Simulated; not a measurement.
{"series": "Ions by the loss of O from IrO2Clₙ, in the gas", "what_changes": "the number of Cl ligands, n", "about": "These values are gathered from the members' own records, and the series may have further members that aren't given here. A pair of members is compared in the methods that have both. The methods disagree on it if two put it in opposite orders, each by more than any stated margin, and it's otherwise too close to tell if one is within that margin. Signs are counted likewise. A percentage is null where the mean size is within the margin. Agreement between methods doesn't show that they're right.", "quantities": [{"quantity": "the threshold at 0 K of dissociative attachment, with the electron on what is lost, in eV", "methods_and_checks": ["A threshold is the least energy that an electron has to bring for the parts at rest, with no barrier or resonance calculated, and a negative one means that the step gives out energy. Single points in PySCF, in a triple-zeta basis with diffuse functions (quadruple zeta for CCSD(T)), on ωB97X-D3(BJ) structures, with a shared spin–orbit shift and, unless the value is vertical, zero-point energy. A member may never have been made. Each ion has the lowest form that any start reached. Other isomers weren't searched for, and may lie lower. Thresholds of attachment aren't checked against measurements."], "members": [{"member": "e⁻ + IrO2 → IrO + O⁻", "note": "The methods disagree on the spin of IrO: the doublet is lower in r²SCAN-D4, by up to 0.04 eV. The relaxed IrO is taken as the quartet in every method. ωB97M-V is 0.58 eV from CCSD(T) for this value, so the main value is unsure. Its own record has more doubts.", "ωB97M-V": 3.76, "PBE0-D3(BJ)": 3.91, "r²SCAN-D4": 4.29, "B2GP-PLYP-D3(BJ)": 4.4, "CCSD(T)": 4.34}, {"member": "e⁻ + IrO2Cl → IrOCl + O⁻", "note": "ωB97M-V is 0.35 eV from CCSD(T) for this value, so the main value is unsure. In the reference determinant of CCSD(T), IrOCl is a mixture of spins (⟨S²⟩ is 0.26, against 0.00 for a pure singlet), which makes CCSD(T) less sure.", "ωB97M-V": 3.09, "PBE0-D3(BJ)": 3.4, "r²SCAN-D4": 3.74, "B2GP-PLYP-D3(BJ)": 3.68, "CCSD(T)": 3.44}, {"member": "e⁻ + IrO2Cl2 → IrOCl2 + O⁻", "note": "ωB97M-V is 0.37 eV from CCSD(T) for this value, so the main value is unsure. In the reference determinant of B2GP-PLYP-D3(BJ), IrO2Cl2 is a mixture of spins (⟨S²⟩ is 0.96, against 0.75 for a pure doublet), which makes B2GP-PLYP-D3(BJ) less sure.", "ωB97M-V": 1.42, "PBE0-D3(BJ)": 1.73, "r²SCAN-D4": 2.15, "B2GP-PLYP-D3(BJ)": 1.69, "CCSD(T)": 1.79}], "agreement": {"margin": 0.05, "all methods": {"on_each_member's_sign": {"agree": 3, "disagree": 0}, "on_each_pair's_order": {"agree": 3, "disagree": 0}}, "PBE0-D3(BJ) against ωB97M-V": {"on_each_member's_sign": {"agree": 3, "disagree": 0}, "on_each_pair's_order": {"agree": 3, "disagree": 0}, "mean_difference": 0.257, "mean_absolute_difference_as_percent_of_the_mean_size": 9.3, "mean_absolute_difference_in_changes_between_members_as_percent_of_their_mean_size": 6.8}, "r²SCAN-D4 against ωB97M-V": {"on_each_member's_sign": {"agree": 3, "disagree": 0}, "on_each_pair's_order": {"agree": 3, "disagree": 0}, "mean_difference": 0.637, "mean_absolute_difference_as_percent_of_the_mean_size": 23.1, "mean_absolute_difference_in_changes_between_members_as_percent_of_their_mean_size": 8.5}, "B2GP-PLYP-D3(BJ) against ωB97M-V": {"on_each_member's_sign": {"agree": 3, "disagree": 0}, "on_each_pair's_order": {"agree": 3, "disagree": 0}, "mean_difference": 0.5, "mean_absolute_difference_as_percent_of_the_mean_size": 18.1, "mean_absolute_difference_in_changes_between_members_as_percent_of_their_mean_size": 15.8}, "CCSD(T) against ωB97M-V": {"on_each_member's_sign": {"agree": 3, "disagree": 0}, "on_each_pair's_order": {"agree": 3, "disagree": 0}, "mean_difference": 0.433, "mean_absolute_difference_as_percent_of_the_mean_size": 15.7, "mean_absolute_difference_in_changes_between_members_as_percent_of_their_mean_size": 9.8}}}, {"quantity": "the threshold at 0 K of dissociative ionisation, in eV", "methods_and_checks": ["A threshold is the least energy that an electron has to bring for the parts at rest, with no barrier or resonance calculated, and a negative one means that the step gives out energy. Single points in PySCF, in a triple-zeta basis with diffuse functions (quadruple zeta for CCSD(T)), on ωB97X-D3(BJ) structures, with a shared spin–orbit shift and, unless the value is vertical, zero-point energy. A member may never have been made. Each ion has the lowest form that any start reached. Other isomers weren't searched for, and may lie lower. The check that follows covers only the members that are marked as within it. On 16 measured thresholds of dissociative ionisation (of halomethanes, three hydrides and three carbonyls), ωB97M-V is off by a mean of 0.25 eV (2.1%), which passes the limit of 3% that was set beforehand, as do its trends."], "members": [{"member": "e⁻ + IrO2 → IrO⁺ + O + 2 e⁻", "note": "ωB97M-V is 0.40 eV from CCSD(T) for this value, so the main value is unsure. CCSD(T) is unsure, since its triples move it by 1.09 eV for this value. Its own record has more doubts.", "ωB97M-V": 14.59, "PBE0-D3(BJ)": 14.55, "r²SCAN-D4": 14.92, "B2GP-PLYP-D3(BJ)": 15.24, "CCSD(T)": 15.0}, {"member": "e⁻ + IrO2Cl → IrOCl⁺ + O + 2 e⁻", "note": "ωB97M-V is 0.36 eV from CCSD(T) for this value, so the main value is unsure. CCSD(T) is unsure, since its triples move it by 0.69 eV for this value. Its own record has more doubts.", "ωB97M-V": 14.63, "PBE0-D3(BJ)": 14.74, "r²SCAN-D4": 15.18, "B2GP-PLYP-D3(BJ)": 15.25, "CCSD(T)": 14.99}, {"member": "e⁻ + IrO2Cl2 → IrOCl2⁺ + O + 2 e⁻", "note": "In the reference determinant of B2GP-PLYP-D3(BJ), IrO2Cl2 is a mixture of spins (⟨S²⟩ is 0.96, against 0.75 for a pure doublet), which makes B2GP-PLYP-D3(BJ) less sure.", "ωB97M-V": 12.71, "PBE0-D3(BJ)": 12.77, "r²SCAN-D4": 13.11, "B2GP-PLYP-D3(BJ)": 12.52, "CCSD(T)": 12.77}], "agreement": {"margin": 0.05, "all methods": {"on_each_member's_sign": {"agree": 3, "disagree": 0}, "on_each_pair's_order": {"agree": 2, "disagree": 0, "too_close_to_tell": 1}}, "PBE0-D3(BJ) against ωB97M-V": {"on_each_member's_sign": {"agree": 3, "disagree": 0}, "on_each_pair's_order": {"agree": 2, "disagree": 0, "too_close_to_tell": 1}, "mean_difference": 0.0433, "mean_absolute_difference_as_percent_of_the_mean_size": 0.5, "mean_absolute_difference_in_changes_between_members_as_percent_of_their_mean_size": 7.8}, "r²SCAN-D4 against ωB97M-V": {"on_each_member's_sign": {"agree": 3, "disagree": 0}, "on_each_pair's_order": {"agree": 2, "disagree": 0, "too_close_to_tell": 1}, "mean_difference": 0.427, "mean_absolute_difference_as_percent_of_the_mean_size": 3.1, "mean_absolute_difference_in_changes_between_members_as_percent_of_their_mean_size": 11.5}, "B2GP-PLYP-D3(BJ) against ωB97M-V": {"on_each_member's_sign": {"agree": 3, "disagree": 0}, "on_each_pair's_order": {"agree": 2, "disagree": 0, "too_close_to_tell": 1}, "mean_difference": 0.36, "mean_absolute_difference_as_percent_of_the_mean_size": 3.5, "mean_absolute_difference_in_changes_between_members_as_percent_of_their_mean_size": 43.8}, "CCSD(T) against ωB97M-V": {"on_each_member's_sign": {"agree": 3, "disagree": 0}, "on_each_pair's_order": {"agree": 2, "disagree": 0, "too_close_to_tell": 1}, "mean_difference": 0.277, "mean_absolute_difference_as_percent_of_the_mean_size": 2.0, "mean_absolute_difference_in_changes_between_members_as_percent_of_their_mean_size": 18.2}}}, {"quantity": "the threshold at 0 K of dissociative attachment, with the electron on what remains, in eV", "methods_and_checks": ["A threshold is the least energy that an electron has to bring for the parts at rest, with no barrier or resonance calculated, and a negative one means that the step gives out energy. Single points in PySCF, in a triple-zeta basis with diffuse functions (quadruple zeta for CCSD(T)), on ωB97X-D3(BJ) structures, with a shared spin–orbit shift and, unless the value is vertical, zero-point energy. A member may never have been made. Each ion has the lowest form that any start reached. Other isomers weren't searched for, and may lie lower. Thresholds of attachment aren't checked against measurements."], "members": [{"member": "e⁻ + IrO2 → IrO⁻ + O", "note": "CCSD(T) is unsure, since its triples move it by 0.69 eV for this value.", "ωB97M-V": 3.34, "PBE0-D3(BJ)": 3.31, "r²SCAN-D4": 3.56, "B2GP-PLYP-D3(BJ)": 3.76, "CCSD(T)": 3.54}, {"member": "e⁻ + IrO2Cl → IrOCl⁻ + O", "note": "ωB97M-V is 0.38 eV from CCSD(T) for this value, so the main value is unsure. CCSD(T) is unsure, since its triples move it by 0.84 eV for this value. Its own record has more doubts.", "ωB97M-V": 1.87, "PBE0-D3(BJ)": 2.11, "r²SCAN-D4": 2.63, "B2GP-PLYP-D3(BJ)": 2.64, "CCSD(T)": 2.24}, {"member": "e⁻ + IrO2Cl2 → IrOCl2⁻ + O", "note": "ωB97M-V is 0.38 eV from CCSD(T) for this value, so the main value is unsure. CCSD(T) is unsure, since its triples move it by 0.87 eV for this value. Its own record has more doubts.", "ωB97M-V": 0.0, "PBE0-D3(BJ)": 0.35, "r²SCAN-D4": 1.0, "B2GP-PLYP-D3(BJ)": 0.36, "CCSD(T)": 0.38}], "agreement": {"margin": 0.05, "all methods": {"on_each_member's_sign": {"agree": 2, "disagree": 0, "too_close_to_tell": 1}, "on_each_pair's_order": {"agree": 3, "disagree": 0}}, "PBE0-D3(BJ) against ωB97M-V": {"on_each_member's_sign": {"agree": 2, "disagree": 0, "too_close_to_tell": 1}, "on_each_pair's_order": {"agree": 3, "disagree": 0}, "mean_difference": 0.187, "mean_absolute_difference_as_percent_of_the_mean_size": 11.9, "mean_absolute_difference_in_changes_between_members_as_percent_of_their_mean_size": 11.4}, "r²SCAN-D4 against ωB97M-V": {"on_each_member's_sign": {"agree": 2, "disagree": 0, "too_close_to_tell": 1}, "on_each_pair's_order": {"agree": 3, "disagree": 0}, "mean_difference": 0.66, "mean_absolute_difference_as_percent_of_the_mean_size": 38.0, "mean_absolute_difference_in_changes_between_members_as_percent_of_their_mean_size": 23.4}, "B2GP-PLYP-D3(BJ) against ωB97M-V": {"on_each_member's_sign": {"agree": 2, "disagree": 0, "too_close_to_tell": 1}, "on_each_pair's_order": {"agree": 3, "disagree": 0}, "mean_difference": 0.517, "mean_absolute_difference_as_percent_of_the_mean_size": 29.8, "mean_absolute_difference_in_changes_between_members_as_percent_of_their_mean_size": 12.3}, "CCSD(T) against ωB97M-V": {"on_each_member's_sign": {"agree": 2, "disagree": 0, "too_close_to_tell": 1}, "on_each_pair's_order": {"agree": 3, "disagree": 0}, "mean_difference": 0.317, "mean_absolute_difference_as_percent_of_the_mean_size": 18.2, "mean_absolute_difference_in_changes_between_members_as_percent_of_their_mean_size": 5.4}}}]}